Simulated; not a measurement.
{"formula": "Y4RhAu3", "space_group": "P4/mmm", "property": "plasma frequency and Fermi velocity", "method": {"name": "r²SCAN", "program": "The DFT code and BoltzTraP2 26.3.1", "known_error": "In our tests on 28 metals, its plasma frequencies missed the measured ones by 13% in the median and were mostly too high, most of all in the magnets Fe and FeSn, at 1.7 and 2.6 times the measured."}, "notes": ["BoltzTraP2 interpolated the bands from 300 irreducible k-points. The sums over the Fermi surface are at 300 K, without spin–orbit coupling. The plasma frequency is Drude's, unscreened. All electrons are taken to have one mean free path λ, which isn't calculated. Correlations that make electrons heavier are left out."], "values": {"plasma_frequency_eV": 5.21, "rms_fermi_velocity_1e5_m_per_s": 6.42, "resistivity_times_mean_free_path_1e-16_ohm_m2": 12.4, "lowest_plasma_frequency_eV": 5.0, "highest_plasma_frequency_eV": 5.31, "resistivity_times_mean_free_path_along_best_axis_1e-16_ohm_m2": 11.6, "resistivity_times_mean_free_path_along_worst_axis_1e-16_ohm_m2": 14.4}, "structure": {"cell": {"a": 3.538, "c": 14.227}, "sites": [["Y", "2g", 0, 0, 0.1166], ["Y", "2g", 0, 0, 0.3724], ["Rh", "1c", 0.5, 0.5, 0], ["Au", "1d", 0.5, 0.5, 0.5], ["Au", "2h", 0.5, 0.5, 0.2448]], "relaxed_in": "r²SCAN", "starting_structure": "a calculated one from the Alexandria database"}, "ground_state": {"method": "r²SCAN", "program": "dft", "energy_above_hull_meV_per_atom": 39, "magnetic_order": "none"}, "notes_on_the_results": {"notes": ["The plasma frequency is 5.31 eV in the ab plane and 5.00 along c, with a root mean square of 5.21. On their own k-mesh, these sums have 0.56 states per eV and atom at the Fermi level.", "The resistivity times λ is 11.6 × 10⁻¹⁶ Ω m² in the ab plane and 14.4 along c, with a harmonic mean of 12.4."]}, "run_times": {"this_property": ["r²SCAN single point with band energies, 2 runs (8 atoms, 256 k-points): 17 s (bands at 56 k-points) and 22 s (bands at 128 k-points) on 4 vCPUs (AMD EPYC).", "r²SCAN single point with band energies, 3 runs (8 atoms, 256 k-points): from 10 s (bands at 300 k-points) to 13 s (bands at 320 k-points) on 16 vCPUs (AMD EPYC), summing to 34 s.", "BoltzTraP2, band interpolation and Boltzmann transport, 3 runs (8 atoms, 8 bands): from 9 s (56 irreducible k-points) to 16 s (300 irreducible k-points) on 4 vCPUs (Intel Xeon), summing to 35 s.", "Together these used 14 vCPU-minutes."]}}